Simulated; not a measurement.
{"formula": "Ag2CdGaF8", "space_group": "P2/m", "property": "orbital make-up of the electronic states", "method": {"name": "r²SCAN, with Löwdin's projections of the states", "program": "our DFT code", "known_error": "In our tests on 61 crystals, our DFT code and VASP agreed within 0.05 eV on a centre and 1 point on a share nine times in ten, but another choice of orbitals often changes a share by 10 to 60% of itself, and typically moves a centre by 0.1 eV, or by 0.3 for an early metal's d and 0.7 for a metal's p."}, "notes": ["Our DFT code projects the states on free atoms' orbitals, made orthogonal by Löwdin's method, and our own script averages over energy, so counts and shares are approximate.", "A shell's centre is the mean energy of the middle 80% of its filled states, over all its element's atoms, and its marks are the means around their 10% and 90% points. Its count includes its share of the bonds, so a formally empty shell has one too.", "What a shell has below the lowest energy that is counted, as in the 2s bands of N, O and F, is left out, so its count can be short.", "In our tests against measurement (in arXiv:1505.05245 and arXiv:2007.11150), r²SCAN put the d states of Zn and Cd 1.6 to 3.2 eV too high.", "Energies are from the valence-band top, and states are counted down to −12 eV, or −17 for Cd 4d and Ga 4s. A shell may have gaps between its marks, so its centre is a mean and needn't be a level. Weight in a distant band can pull a mark far out, and the centre too.", "The shares of the highest filled and the lowest empty state are means over any states that are degenerate with them. Those within 0.3 eV can differ, since a flatter band nearby can outweigh that state.", "The rest of the states lies in shells that aren't named, such as most elements' outer s, or in no orbital, as between the atoms. Most metals' empty p shells aren't projected on, so their neighbours' counts and shares take in part of that weight.", "The remaining notes are on the crystal's structure and ground state.", "r²SCAN can choose the wrong magnetic order, or give one to a crystal that really has none."], "caution": "The crystal's structure or ground state is in some doubt; see the notes after the results.", "structure": {"cell": {"a": 5.026, "b": 6.653, "c": 5.163, "beta": 94.14}, "sites": [["Ag", "2i", 0, 0.2639, 0], ["Cd", "1g", 0.5, 0, 0.5], ["Ga", "1h", 0.5, 0.5, 0.5], ["F", "2m", 0.1506, 0, 0.2238], ["F", "2n", 0.185, 0.5, 0.2705], ["F", "4o", 0.3619, 0.2877, 0.6969]], "relaxed_in": "r²SCAN", "starting_structure": "a calculated one from the Alexandria database"}, "values": {"filled_shells": {"Ag 4d": {"electrons_per_atom": 9.6, "centre_eV": -1.71, "lower_mark_eV": -4.3, "upper_mark_eV": -0.5}, "Cd 4d": {"electrons_per_atom": 10.0, "centre_eV": -6.69, "lower_mark_eV": -7.2, "upper_mark_eV": -4.3}, "Ga 4s": {"electrons_per_atom": 0.4, "centre_eV": -7.11, "lower_mark_eV": -7.4, "upper_mark_eV": -5.5}, "Ga 4p": {"electrons_per_atom": 0.5, "centre_eV": -5.0, "lower_mark_eV": -6.2, "upper_mark_eV": -3.0}, "F 2p": {"electrons_per_atom": 5.7, "centre_eV": -3.82, "lower_mark_eV": -5.8, "upper_mark_eV": -2.1}}, "shares_within_0.3_eV_of_the_valence_band_top_percent": {"Ag 4d": 73, "F 2p": 24, "Cd 4d": 1, "the rest": 3}, "shares_within_0.3_eV_of_the_conduction_band_bottom_percent": {"Ag 4d": 67, "F 2p": 31, "the rest": 1}, "shares_of_the_highest_filled_state_percent": {"Ag 4d": 69, "F 2p": 26, "Cd 4d": 1, "the rest": 3}, "shares_of_the_lowest_empty_state_percent": {"Ag 4d": 68, "F 2p": 28, "Ga 4s": 1, "the rest": 2}, "other_spins_edge_below_the_valence_band_top_eV": 0.37, "other_spins_edge_above_the_conduction_band_bottom_eV": 2.09, "top_and_bottom_have_opposite_spins": false}, "ground_state": {"method": "r²SCAN", "program": "our DFT code", "energy_above_hull_meV_per_atom": 41, "magnetic_order": "ferromagnetic", "kind_of_order_is_decided_in_this_method": false}, "notes_on_the_results": {"notes": ["The remaining notes are on the crystal's structure and ground state.", "The magnetic order is undecided, since the lowest states are too close to rank with confidence.", "The gap depends on the order: in r²SCAN and on the same k-points, another state, with opposed spins and no net moment, has a gap that is 0.08 eV wider.", "Without a U, the gap in r²SCAN of a compound with moments on an open d shell can be several times too narrow."]}, "run_times": {"this_property": ["Our DFT code, r²SCAN single point with density of states (12 atoms, 180 k-points, 1,089-point k-mesh for the density of states, spin-polarised): 24 s on 16 vCPUs (AMD EPYC)."]}}